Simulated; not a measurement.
{"formula": "BaNiIrO6", "space_group": "P312", "property": "orbital make-up of the electronic states", "method": {"name": "r²SCAN+U (U = 2.4 eV on Ni), with Löwdin's projections of the states", "program": "our DFT code", "known_error": "In our tests on eleven compounds of Cr to Ni, VASP's U, which acts on other orbitals than our DFT code's, gave the d states 1 to 9 points more of the valence edge, in one made the lowest empty state another band's, and moved the d states' centre up by up to 0.4 eV and the anion's p down by up to 0.6 in the five where those were compared, while another choice of orbitals often changes a share by 10 to 60% of itself."}, "notes": ["Our DFT code projects the states on free atoms' orbitals, made orthogonal by Löwdin's method, and our own script averages over energy, so counts and shares are approximate.", "A shell's centre is the mean energy of the middle 80% of its filled states, over all its element's atoms, and its marks are the means around their 10% and 90% points. Its count includes its share of the bonds, so a formally empty shell has one too.", "What a shell has below the lowest energy that is counted, as in the 2s bands of N, O and F, is left out, so its count can be short.", "Energies are from the valence-band top, and states are counted down to −12 eV, or −17 for Ba 5p. A shell may have gaps between its marks, so its centre is a mean and needn't be a level. Weight in a distant band can pull a mark far out, and the centre too.", "The U lowers the filled states of the shell that it acts on and raises the empty ones, so these figures depend on its size.", "The shares of the highest filled and the lowest empty state are means over any states that are degenerate with them. Those within 0.3 eV can differ, since a flatter band nearby can outweigh that state.", "The rest of the states lies in shells that aren't named, such as most elements' outer s, or in no orbital, as between the atoms. Most metals' empty p shells aren't projected on, so their neighbours' counts and shares take in part of that weight.", "The empty d shell of Ba is projected on for the shares, and not for the counts.", "The d shell of Ba is wide enough to take in part of the neighbours' states, so its weight in the filled states can be too high.", "These states are calculated without spin–orbit coupling, which would split Ba 5p and Ir 5d.", "The remaining notes are on the crystal's structure and ground state.", "The magnetic orders were compared without spin–orbit coupling, which is strong on Ir, and can change which is lowest.", "r²SCAN+U can choose the wrong magnetic order, or give one to a crystal that really has none."], "caution": "The crystal's structure or ground state is in some doubt; see the notes after the results.", "values": {"filled_shells": {"Ba 5p": {"electrons_per_atom": 5.9, "centre_eV": -10.97, "lower_mark_eV": -11.1, "upper_mark_eV": -9.5}, "Ni 3d": {"electrons_per_atom": 7.9, "centre_eV": -4.23, "lower_mark_eV": -6.3, "upper_mark_eV": -1.9}, "Ir 5d": {"electrons_per_atom": 6.0, "centre_eV": -4.94, "lower_mark_eV": -6.9, "upper_mark_eV": -0.4}, "O 2p": {"electrons_per_atom": 4.9, "centre_eV": -3.29, "lower_mark_eV": -6.5, "upper_mark_eV": -1.0}}, "shares_within_0.3_eV_of_the_valence_band_top_percent": {"O 2p": 58, "Ir 5d": 33, "Ni 3d": 4, "Ba 5d": 2, "the rest": 3}, "shares_within_0.3_eV_of_the_conduction_band_bottom_percent": {"O 2p": 47, "Ir 5d": 37, "Ni 3d": 12, "Ba 5d": 1, "the rest": 3}, "shares_of_the_highest_filled_state_percent": {"O 2p": 61, "Ir 5d": 32, "Ni 3d": 4, "Ba 5d": 1, "the rest": 3}, "shares_of_the_lowest_empty_state_percent": {"O 2p": 42, "Ir 5d": 41, "Ni 3d": 10, "Ba 5d": 3, "the rest": 3}}, "structure": {"cell": {"a": 5.035, "c": 5.815}, "sites": [["Ba", "1a", 0, 0, 0], ["Ni", "1d", "1/3", "2/3", 0.5], ["Ir", "1f", "2/3", "1/3", 0.5], ["O", "6l", 0.3713, -0.0082, 0.6799]], "relaxed_in": "r²SCAN+U (U = 2.4 eV on Ni)", "starting_structure": "a calculated one from the Alexandria database"}, "ground_state": {"method": "r²SCAN+U", "program": "our DFT code", "energy_above_hull_meV_per_atom": 64, "magnetic_order": "antiferromagnetic"}, "notes_on_the_results": {"notes": ["The highest energy at which Ba 5p holds most of the states is −10.70 eV, and the next band begins 3.60 eV above that.", "The remaining notes are on the crystal's structure and ground state.", "In its magnetic order, a distortion shifts atoms by up to 0.01 Å, which is averaged out in the structure that is given.", "The crystal has moments on Ir, which has no U, and in our tests on such compounds the gap in r²SCAN+U was typically a third of HSE06's."]}, "run_times": {"this_property": ["Our DFT code, r²SCAN+U single point with density of states, 2 runs (36 atoms, 100 k-points, 384-point k-mesh for the density of states, spin-polarised): 14 to 18 min each on 16 vCPUs (AMD EPYC).", "Of these, the runs added for the analysis of the shells (methods run: r²SCAN+U) used 3.8 vCPU-hours.", "Of these, the runs added for the analysis of the band edges (methods run: r²SCAN+U) used 4.9 vCPU-hours.", "A calculation may also rest on runs that weren't added for it."]}}